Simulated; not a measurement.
{"formula": "BeH2", "space_group": "Ibam", "property": "relaxed structure and ground state", "method": {"name": "vdW-DF2", "program": "VASP 6.6.1", "in_general": "The crystal is relaxed with density functional theory in VASP, a plane-wave PAW code, using vdW-DF2, a nonlocal van der Waals functional, with spin. DFT starts from a learned potential's guess (PET-MAD or PET-OMat) where that lies near the starting structure, and from the starting structure too where the guess goes far. A few collinear magnetic orders are tried wherever a moment survives, and the relaxation keeps the starting symmetry unless such an order lowers it. All this is at 0 K, for perfectly ordered crystals, without zero-point energy, spin–orbit coupling or a Hubbard U. VASP gives the energies, forces and stresses, and our own optimiser moves the atoms and the cell, with the stress corrected for the finite cutoff."}, "values": {"volume_Å3_per_atom": 8.64, "density_g_per_cm3": 0.71, "formation_energy_eV_per_atom": -0.252, "band_gap_eV": 6.48, "least_direct_gap_eV": 6.48, "magnetic_order": "none"}, "structure": {"cell": {"a": 4.302, "b": 9.325, "c": 7.754}, "sites": [["Be", "4a", 0, 0, 0.25], ["Be", "8j", 0.1357, 0.167, 0], ["H", "8j", 0.1818, 0.7929, 0], ["H", "16k", 0.2064, 0.0854, 0.1496]], "relaxed_in": "vdW-DF2", "starting_structure": "a measured one from the Crystallography Open Database", "before_relaxation": {"space_group": "Ibam", "cell": {"a": 4.16, "b": 9.082, "c": 7.707}, "sites": [["Be", "4a", 0, 0, 0.25], ["Be", "8j", 0.1253, 0.1699, 0], ["H", "8j", 0.2177, 0.8055, 0], ["H", "16k", 0.1949, 0.0895, 0.1515]]}}, "measured": ["Measured at an unlisted temperature: a = 4.160 Å, b = 9.082 Å and c = 7.707 Å (Smith et al., Solid State Communications 67, 491, 1988; COD 1540992). The relaxed volume is 6.8% larger. In the measured cell, the relaxed fractional coordinates put every atom but H within 0.06 Å of its measured place, and every H within 0.19 Å. A measured place of H is often rough, above all where it was found with X-rays, which hardly see H and put it too near the atom that it is bonded to."], "notes_on_the_results": {"notes": ["Relaxed BeH₂: space group Ibam, 18 atoms in the primitive cell, 8.64 Å³ per atom, 0.71 g/cm³", "Neighbours: Be1 has 4 H at 1.42 Å [BeH₄ tetrahedron, angles 103 to 114°]. Be2 has 4 H (1 at 1.41 and 3 at 1.42 Å) [BeH₄ tetrahedron]. H1 has 2 Be at 1.41 and 1.42 Å (139° apart). H2 has 2 Be at 1.42 Å (128° apart). The shortest Be–Be distance is 2.55 Å.", "Formation energy: −0.252 eV per atom, from hcp Be (space group P6_3/mmc) and H₂ molecules.", "Magnetism: no moments survive from a start with parallel spins.", "Band gap (vdW-DF2): 6.48 eV, direct, at the zone-boundary point k = (0, 1, 0). Here k is in the reciprocal axes of the conventional cell."]}, "run_times": {"this_calculation": ["VASP, vdW-DF2 single point, 2 runs (18 atoms): 28 s (144 k-points) and 31 s (45 k-points, spin-polarised, light settings) on 32 vCPUs (AMD EPYC).", "The learned potential PET-OMat, finite-difference Hessian to precondition DFT's relaxation (18 atoms): 10 s on 4 vCPUs (AMD EPYC).", "VASP, vdW-DF2 relaxation (18 atoms, 45 k-points, 5 steps): 90 s on 32 vCPUs (AMD EPYC).", "VASP, vdW-DF2 single point with band energies (18 atoms, 72 k-points, bands at 102 k-points): 56 s on 32 vCPUs (AMD EPYC).", "Together these used 1.8 vCPU-hours."]}}